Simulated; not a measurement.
{"material": "amorphous Si₅₂Al₃₇B₁₁ oxynitride with 52% N", "family": "silicate glasses and oxynitrides", "design": {"base": "Si", "second": "B", "second_percent": 11, "third": "Al", "third_percent": 37, "fourth": null, "fourth_percent": 0, "nitrogen": 52}, "nominal_atomic_percent": {"Al": 15.44, "B": 4.59, "N": 30.3, "O": 27.97, "Si": 21.7}, "method": "One cell of this glass, which learned potentials quenched from the melt and DFT then relaxed. One cell's values scatter about the glass's. Springs kept the hot anions from pairing. So fast a quench leaves more disorder than a real glass has, and the composition may really crystallise or unmix. VASP then calculated the cells in r²SCAN+rVV10 at one k-point, without spin. A cell counts as relaxed if no force is over 0.15 eV/Å. A learned potential proposes how the ions follow a strain or a field, and directions in which it slides are pinned. That can leave one cell's modulus a fifth too high. The moduli are Voigt's averages, an upper bound. Neighbours are counted within 1.32 times the cation's usual distance to its three nearest anions, and their means are over the cations. The mean bond length averages each kind of bond's median. The formation energy is from the elements' crystals and molecules, whose runs had their own cutoff and k-meshes, with no correction. The electrons' responses are plain r²SCAN's. The spectrum is of independent electrons on a finer mesh, with the empty bands raised by HSE06's shift. Tauc's line is fitted where α is 30,000 to 200,000 per cm, and no gap is given where it ends well below the cells' lowest transitions. The index is at 633 nm, from ε∞ in a finite field, with that spectrum's dispersion.", "check_against_measurements": {"summary": "Against measurements on dense films and bulk glasses of oxides and oxynitrides, this method's mean error, and its root-mean-square error in a change, were: density 1% low and 5% (45 cases); Young's modulus 18% low and 21% (29 cases); index 1% high and 3% (34 cases); dielectric constant κ 3% low and 37% (76 cases); Tauc gap 13% low and 23% (31 cases, and 1 with no value). Over amorphous materials of all sorts, they were 1% high and 2% for 50 bond lengths, and 1% high and 13% for 53 coordination numbers. No formation energy or thermal conductivity was compared.", "properties": {"density": {"bar": "met", "least_change_taken_as_resolved": "12%"}, "Young's modulus": {"bar": "missed, with an error in a change of 21% (23% among films), against a bar of 11% and 64% for predicting no change", "least_change_taken_as_resolved": "26%"}, "refractive index": {"bar": "missed, with an error in a change of 4.1% among films, against a bar of 3.5% and 19% for predicting no change", "least_change_taken_as_resolved": "7%"}, "dielectric constant κ": {"bar": "missed, with an error in a change of 37% (45% among films), against a bar of 15% and 90% for predicting no change", "least_change_taken_as_resolved": "57%"}, "Tauc gap": {"bar": "missed, with an error in a change of 23%, against a bar of 9% and 39% for predicting no change", "least_change_taken_as_resolved": "26%"}, "mean bond length": {"bar": "missed, with an error in a change of 2.7% among films, against a bar of 2% and 22% for predicting no change", "least_change_taken_as_resolved": "4%"}, "mean coordination number": {"bar": "missed, with an error in a change of 13% (15% among films), against a bar of 10% and 69% for predicting no change", "least_change_taken_as_resolved": "17%"}}}, "caution": "Some of these results are doubtful; see the notes after them.", "atoms_in_the_cell": {"Al": 15, "B": 4, "N": 29, "O": 27, "Si": 21}, "density_g_per_cm3": 2.961, "youngs_modulus_gpa": 172.299, "mean_coordination": 3.925, "mean_bond_length_angstrom": 1.731, "formation_energy_ev_per_atom": -1.966, "static_dielectric_constant": 8.548, "refractive_index": 1.852, "tauc_gap_ev": 4.838, "bulk_modulus_gpa": 125.211, "shear_modulus_gpa": 67.799, "electronic_dielectric_constant": 3.35, "hse06_gap_between_levels_at_gamma_ev": 4.074, "failures": [], "structure_from_the_learned_potential": {"cubic_cell_side_angstrom": 10.178, "positions_angstrom": {"Al": [[1.695, 8.862, 8.993], [7.186, 0.227, 2.532], [8.273, 0.408, 7.268], [7.064, 7.459, 0.119], [2.243, 1.387, 0.081], [9.574, 8.479, 3.894], [5.67, 8.121, 2.921], [1.087, 4.246, 2.221], [2.035, 5.336, 4.879], [8.818, 1.316, 4.406], [5.075, 0.173, 9.647], [9.544, 5.477, 4.816], [3.306, 6.487, 2.08], [3.958, 2.437, 1.987], [3.25, 9.778, 2.024]], "B": [[9.825, 3.617, 8.43], [3.58, 1.441, 6.537], [7.152, 6.777, 4.9], [0.622, 9.236, 1.249]], "N": [[4.391, 6.183, 0.655], [6.054, 1.54, 8.854], [7.166, 7.717, 1.913], [7.56, 2.065, 2.945], [2.221, 0.992, 6.289], [1.642, 5.71, 1.069], [8.435, 3.811, 8.081], [7.067, 5.581, 0.273], [5.192, 3.737, 1.659], [7.583, 4.517, 2.731], [10.07, 2.911, 1.881], [8.19, 1.706, 6.018], [8.472, 6.834, 4.095], [2.541, 5.084, 8.354], [3.251, 6.156, 3.829], [1.864, 7.792, 7.548], [3.669, 5.697, 6.283], [4.736, 0.75, 5.908], [5.903, 6.769, 4.216], [3.038, 0.325, 3.717], [3.818, 2.656, 7.375], [5.687, 9.89, 3.346], [5.688, 4.158, 9.035], [0.433, 8.396, 0.1], [1.251, 0.365, 1.447], [3.892, 0.919, 0.826], [0.466, 1.268, 4.104], [0.886, 8.847, 4.965], [6.915, 9.271, 6.943]], "O": [[7.178, 6.631, 6.272], [3.007, 8.523, 10.154], [10.046, 0.105, 7.062], [2.266, 2.811, 2.536], [3.944, 8.165, 2.272], [0.492, 2.679, 7.87], [0.668, 4.973, 3.713], [8.564, 4.259, 5.438], [7.055, 0.421, 0.8], [1.669, 0.517, 8.852], [2.007, 3.822, 5.765], [4.362, 9.739, 8.13], [4.947, 2.31, 3.603], [0.133, 4.469, 9.4], [0.701, 6.257, 5.756], [9.305, 7.92, 6.746], [2.26, 3.154, 0.036], [7.879, 7.511, 8.797], [5.608, 8.589, 10.099], [6.254, 3.394, 6.637], [8.647, 0.911, 8.943], [8.536, 9.869, 3.588], [4.394, 7.107, 8.375], [0.418, 8.251, 2.35], [4.455, 8.195, 5.852], [9.312, 6.103, 1.562], [7.829, 2.996, 0.337]], "Si": [[7.874, 3.27, 6.48], [5.431, 2.854, 7.96], [7.891, 6.256, 2.439], [3.028, 4.133, 6.959], [7.384, 4.355, 9.319], [8.441, 3.197, 1.963], [5.445, 4.902, 0.41], [0.381, 6.998, 1.112], [4.383, 6.705, 5.04], [1.736, 4.62, 9.739], [7.758, 7.822, 7.242], [1.671, 0.22, 4.806], [4.651, 0.682, 4.223], [6.25, 3.296, 2.929], [0.924, 1.709, 2.581], [4.32, 7.598, 9.897], [3.067, 6.571, 7.634], [5.181, 9.448, 6.734], [0.688, 7.837, 6.319], [7.442, 1.453, 9.797], [0.972, 1.17, 7.449]]}}, "structure_relaxed_by_dft": {"cubic_cell_side_angstrom": 10.171, "positions_angstrom": {"Al": [[1.669, 8.867, 8.981], [7.202, 0.197, 2.537], [8.283, 0.387, 7.268], [7.045, 7.477, 0.112], [2.24, 1.398, 0.083], [9.569, 8.448, 3.89], [5.668, 8.115, 2.912], [1.088, 4.249, 2.205], [2.021, 5.325, 4.87], [8.812, 1.312, 4.411], [5.053, 0.187, 9.632], [9.534, 5.468, 4.8], [3.291, 6.497, 2.081], [3.954, 2.443, 1.995], [3.244, 9.782, 2.027]], "B": [[9.818, 3.617, 8.427], [3.578, 1.442, 6.537], [7.142, 6.755, 4.872], [0.619, 9.229, 1.244]], "N": [[4.386, 6.195, 0.662], [6.049, 1.552, 8.859], [7.172, 7.731, 1.906], [7.569, 2.044, 2.958], [2.222, 0.997, 6.289], [1.652, 5.718, 1.052], [8.43, 3.809, 8.088], [7.072, 5.587, 0.331], [5.182, 3.747, 1.669], [7.577, 4.495, 2.743], [10.071, 2.905, 1.865], [8.193, 1.696, 6.032], [8.458, 6.812, 4.065], [2.535, 5.087, 8.34], [3.233, 6.163, 3.83], [1.856, 7.791, 7.542], [3.679, 5.689, 6.281], [4.735, 0.752, 5.906], [5.888, 6.747, 4.19], [3.037, 0.34, 3.716], [3.817, 2.657, 7.379], [5.69, 9.881, 3.35], [5.7, 4.179, 9.039], [0.405, 8.396, 0.09], [1.255, 0.36, 1.448], [3.889, 0.932, 0.83], [0.465, 1.278, 4.108], [0.889, 8.841, 4.959], [6.909, 9.258, 6.938]], "O": [[7.157, 6.612, 6.251], [2.981, 8.522, 10.146], [10.055, 0.075, 7.08], [2.265, 2.815, 2.531], [3.94, 8.173, 2.265], [0.496, 2.677, 7.878], [0.661, 4.965, 3.698], [8.573, 4.249, 5.442], [7.068, 0.421, 0.812], [1.67, 0.523, 8.852], [2.01, 3.809, 5.751], [4.351, 9.744, 8.121], [4.957, 2.312, 3.604], [0.132, 4.48, 9.395], [0.698, 6.251, 5.741], [9.285, 7.904, 6.722], [2.264, 3.163, 0.033], [7.852, 7.471, 8.778], [5.593, 8.606, 10.089], [6.252, 3.405, 6.636], [8.645, 0.905, 8.94], [8.544, 9.848, 3.601], [4.388, 7.106, 8.377], [0.429, 8.226, 2.353], [4.453, 8.184, 5.851], [9.325, 6.074, 1.554], [7.831, 2.991, 0.343]], "Si": [[7.873, 3.263, 6.483], [5.431, 2.872, 7.963], [7.868, 6.226, 2.377], [3.025, 4.13, 6.951], [7.396, 4.366, 9.341], [8.444, 3.177, 1.974], [5.435, 4.91, 0.421], [0.38, 6.993, 1.101], [4.376, 6.698, 5.03], [1.737, 4.627, 9.726], [7.739, 7.797, 7.222], [1.669, 0.226, 4.805], [4.656, 0.679, 4.223], [6.257, 3.283, 2.922], [0.927, 1.709, 2.585], [4.303, 7.609, 9.895], [3.066, 6.575, 7.621], [5.178, 9.446, 6.729], [0.684, 7.833, 6.311], [7.438, 1.446, 9.795], [0.975, 1.17, 7.447]]}}, "notes_on_the_results": {"known_limit": "Over the 6 cells of amorphous Si₅₂Al₃₇B₁₁ oxynitride with 52% N, 2 of the 27 B atoms have only two neighbours. The learned potential's fast quench often leaves such atoms, so boron's coordination here, and the properties that depend on it, needn't be a real glass's."}, "run_times": ["melt and quench on the learned potential PET-MAD-S 1.6 (with VASP's single points, to correct its pressure), 6 runs (96 to 103 atoms): 4,778 to 7,759 s each on 4 vCPUs (AMD EPYC).", "r²SCAN+rVV10 relaxation in VASP, 6 runs (96 to 103 atoms): 188 to 385 s each on 16 vCPUs (AMD EPYC).", "r²SCAN response to a field in VASP, 4 runs (96 to 103 atoms): 545 to 1,061 s each on 16 vCPUs (AMD EPYC, Intel Xeon).", "r²SCAN+rVV10 force constants in VASP, 4 runs (96 to 103 atoms): 303 to 514 s each on 16 vCPUs (AMD EPYC).", "r²SCAN+rVV10 elastic constants in VASP, 6 runs (96 to 103 atoms): 503 to 892 s each on 16 vCPUs (AMD EPYC, Intel Xeon).", "HSE06 levels in VASP, 4 runs (96 to 103 atoms): 92 to 138 s each on 16 vCPUs (AMD EPYC).", "r²SCAN optical spectrum in VASP, 4 runs (96 to 103 atoms): 330 to 595 s each on 16 vCPUs (AMD EPYC)."]}